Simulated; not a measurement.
{"formula": "LiEr3Hg2", "space_group": "Cmmm", "property": "vacancy", "of": {"defect": "Er vacancy", "site": ["Er", "4j", 0, 0.1707, 0.5], "charge": 0}, "method": {"name": "r²SCAN supercell, relaxed in a fixed cell", "program": "our DFT code", "known_error": "In 25 pure metals the vacancy's energy was 0.3 eV from the measured one on average and up to 1.1 eV off; no alloy or metallic compound was checked, and of magnetic compounds only two oxides, whose O vacancies were 0.3 and 0.9 eV too high."}, "notes": ["It is in a supercell of 54 atoms that repeats every 10.9 Å.", "Its cell was run without spin, so no moment was looked for.", "The 4f electrons of Er are held in the core, so their moments are left out, and their number can't change beside a vacancy.", "In the compound the chemical potential of Er is at most its element's, and wherever it is lower, the vacancy costs less by as much.", "An element's sites are numbered in the order in which the structure lists them.", "The values leave out spin–orbit coupling.", "The remaining notes are on the crystal's structure and ground state.", "Er is calculated as trivalent, with its 4f electrons held in the core, so their moment and levels are left out. Its PAW file is pslibrary's, regenerated with an added f projector that was set by agreement with VASP.", "The ground state's values with spin–orbit coupling are our DFT code's without it, plus the changes that VASP finds in r²SCAN, since our DFT code can't add it with our PAW files that hold 4f electrons in the core."], "structure": {"cell": {"a": 5.062, "b": 15.617, "c": 3.688}, "sites": [["Li", "2a", 0, 0, 0], ["Er", "2c", 0.5, 0, 0.5], ["Er", "4j", 0, 0.1707, 0.5], ["Hg", "4i", 0, 0.3464, 0]], "relaxed_in": "r²SCAN", "starting_structure": "a calculated one from the Alexandria database"}, "values": {"formation_energy_with_its_atom_put_in_its_element_eV": 1.65, "the_same_with_no_atom_moved_eV": 1.97, "element_as": "hcp Er (space group P6_3/mmc, with weak ferromagnetic 5d moments in r²SCAN; another order or stacking of that metal may lie slightly lower)", "change_of_net_moment_without_4f_moments_muB": null}, "ground_state": {"method": "r²SCAN", "program": "our DFT code", "energy_above_hull_meV_per_atom": 53, "magnetic_order_without_4f_moments": "none"}, "notes_on_the_results": {"notes": ["Of the sites that DFT relaxed, the cheapest is Er2.", "Relaxing moves the nearest atoms: 6 Hg by 0.09 Å outwards on average; 2 Li by 0.41 Å inwards; 6 Er by between 0.37 Å inwards and 0.13 Å outwards. The only distance that shortens by 0.4 Å or more, to under 3.6 Å, is Li–Li, from 3.69 to 3.27 Å.", "One Hg lies 9.4 Å away, about as far as the supercell reaches, yet its bond to one Li, which is 8.0 Å from the defect, goes from 3.49 to 3.62 Å. So the distortion may be that of the defect and its copies together, and a lone one's may differ. A learned potential (PET-OMat) gave DFT its first guesses, and found no other low minimum by pushing the atoms around this vacancy. From the undistorted crystal, DFT reached the same energy. Also relaxed: Er1, 0.04 eV higher (its largest move is Li's 0.33 Å).", "The remaining notes are on the crystal's structure and ground state.", "In r²SCAN the crystal came out without moments, but a metal with much Er can have a lower state with weak 5d moments, as the element has. The crystal's height above the hull, if any, would then be slightly too high."]}, "run_times": {"this_property": ["The learned potential PET-OMat, relaxations of a supercell with a vacancy (53 atoms, 2 defect positions): 38 s on 16 vCPUs (AMD EPYC).", "Our DFT code, r²SCAN relaxation in a fixed cell, 5 runs (16 k-points): from 33 s (54 atoms, 4 steps) to 1.8 min (53 atoms, 5 steps) on 16 vCPUs (Intel Xeon), summing to 6.7 min.", "Our DFT code, r²SCAN single point, 2 runs (6 atoms): 10 s (144 k-points) and 27 s (972 k-points) on 4 vCPUs (Intel Xeon).", "Our DFT code, r²SCAN single point, 4 runs (53 atoms): from 35 s (16 k-points) to 3.9 min (108 k-points) on 16 vCPUs (Intel Xeon), summing to 8.4 min.", "Together these used 4.2 vCPU-hours.", "Its runs, timed or not, include those on the perfect crystal, but not any shared ones behind its element's energy."]}}